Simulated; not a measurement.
{"formula": "ScNbO4", "space_group": "P2/c", "property": "point defect", "of": {"defect": "N on O's site", "site": ["O", "4g", 0.2815, 0.3937, 0.0621]}, "method": {"name": "HSE06 supercell at one k-point, with the atoms relaxed from where r²SCAN left them after a search in PBEsol, and corrected for its size, with r²SCAN's changes of energy in a larger supercell of 240 atoms", "program": "VASP 6.6.1, with our DFT code for the band gap and the permittivities, and pydefect 0.10.1 for the correction", "known_error": "Only two deep acceptors' levels were checked, which were 0.06 and 0.13 eV deeper than measured; those tests had no larger supercell and no relaxation in the hybrid."}, "notes": ["The remaining notes are on the crystal's structure and ground state.", "In a wide-gap oxide of Ti, V, Nb, Ta, Mo or W, the gap in r²SCAN is typically 0 to 15% below the measured edge of absorption, by our tests."], "caution": "Some of these results are doubtful; see the notes after them.", "values": {"host_band_gap_eV": 5.21, "stable_charges": [3, 1, 0, -1], "further_charges_may_be_stable": true, "transition_levels": [{"charges": "+3/+1", "above_valence_band_eV": 2.0, "below_conduction_band_eV": 3.21}, {"charges": "+1/0", "above_valence_band_eV": 2.04, "below_conduction_band_eV": 3.17}, {"charges": "0/-1", "above_valence_band_eV": 2.06, "below_conduction_band_eV": 3.14}], "capture_of_a_carrier": {"charge_before": 0, "captures": "electron", "zero_phonon_line_eV": 3.14, "relaxation_energy_eV": 1.36, "mean_phonon_energy_meV": 61, "huang_rhys_factor": 22.1, "classical_barrier_to_nonradiative_capture_eV": 0.59, "emission_peak_if_radiative_eV": 1.79, "emission_width_at_300_K_eV": 0.75}}, "structure": {"cell": {"a": 4.821, "b": 5.689, "c": 5.093, "beta": 91.08}, "sites": [["Sc", "2e", 0, 0.1824, 0.25], ["Nb", "2f", 0.5, 0.6838, 0.25], ["O", "4g", 0.236, 0.1144, 0.5928], ["O", "4g", 0.2815, 0.3937, 0.0621]], "relaxed_in": "r²SCAN", "starting_structure": "a calculated one from the Materials Project"}, "ground_state": {"method": "r²SCAN", "program": "our DFT code", "energy_above_hull_meV_per_atom": 0, "magnetic_order": "none"}, "notes_on_the_results": {"notes": ["Charges from +3 to −1 were calculated, in a supercell of 96 atoms whose images lie 11.2 Å apart. There, at one mean-value k-point, away from Γ, VASP relaxed 78 defect structures with PBEsol, and then, with r²SCAN, the best at each charge that the defect held. A relaxation stops, often at its first step in the second functional, once it is predicted to gain under 4 meV more in the first or 8 meV in the second, and that gain is counted. One that runs out of steps may have up to 50 meV left. The size correction (after Kumagai and Oba) uses a static permittivity of 19 to 32 by axis. Each of two sites of O had its own search through the charges. The numbers here are for the site O2, on which the defect costs least in r²SCAN, to within 0.05 eV, at a charge of 0.", "VASP then relaxed the perfect cell and five of the defect's structures in HSE06, on the same lattice. The perfect cell's atoms moved by up to 0.02 Å, which gained 0.12 eV, and the defect's structures were given the same moves beforehand. The valence-band top is the perfect cell's highest level, moved by r²SCAN's step from its k-point to the true top. The gap of 5.21 eV is HSE06's by our DFT code on r²SCAN's structure, plus the 0.08 eV by which relaxing widened it at the cell's k-point.", "With r²SCAN, VASP also relaxed the states that are stable or nearly so in a larger supercell, of 240 atoms whose images lie 15.4 Å apart, and corrected them likewise. That changed their energies by −0.04 eV at +3, −0.02 eV at +2, −0.01 eV at +1, 0.00 eV at 0 and +0.02 eV at −1. HSE06 wasn't run in that cell, and its energies at those charges are given the same changes.", "As the Fermi level rises through the gap, the defect's charge goes from +3 to +1, then 0, then −1. (+3/+1) lies 2.00 eV above the valence-band top and 3.21 eV below the conduction-band bottom. It takes more than one electron at once (negative U), and there the charge +2 lies 0.33 eV higher. (+1/0) lies 2.04 eV above the valence-band top and 3.17 eV below the conduction-band bottom. (0/−1) lies 2.06 eV above the valence-band top and 3.14 eV below the conduction-band bottom.", "Counting from the valence-band top, the study from r²SCAN's energies, in HSE06's gap of 5.13 eV on r²SCAN's structure, has (+3/0) at 1.83 eV; (0/−1) at 2.06 eV.", "At a charge of −1, it has 2 Nb at 1.91 to 2.04 Å and 1 Sc at 2.09 Å, where O had 2 Nb at 1.96 to 2.16 Å and 1 Sc at 2.07 Å. At a charge of 0, with one unpaired electron and 72% of the atoms' spin on one N, it has 2 Nb at 2.06 to 2.18 Å and 1 Sc at 2.14 Å, where O had 2 Nb at 1.96 to 2.16 Å and 1 Sc at 2.07 Å. At a charge of +1, it has 1 O at 1.48 Å, 2 Nb at 2.11 to 2.16 Å and 1 Sc at 2.23 Å, where O had 2 Nb at 1.96 to 2.16 Å and 1 Sc at 2.07 Å, and lies 0.7 Å off the site, and one O atom has moved 0.7 Å towards the defect's site. At a charge of +3, it has 2 O at 1.40 to 1.45 Å and 2 Nb at 2.12 to 2.28 Å, where O had 2 Nb at 1.96 to 2.16 Å and 1 Sc at 2.07 Å (of which 1 Sc is now 3.75 Å away), and lies 1.5 Å off the site, and one Nb atom has moved 0.8 Å away from the defect's site.", "The defect's own relaxation in HSE06 gained 0.03 eV at +3, 0.02 eV at +2, 0.01 eV at +1, 0.01 eV at 0 and 0.00 eV at −1.", "At a charge of 0 the defect can capture an electron from the conduction-band bottom, which frees 3.14 eV. The atoms then move, by 2.4 amu^½ Å in mass-weighted distance, and give 1.36 eV to phonons, so the emission peaks at 1.79 eV. Of that relaxation, 0.32 eV is the correction for the cell's size, mostly for the ions' polarisation beyond it. The motion and its forces are only those within the cell. By the forces that set off that motion, the phonons' mean energy is 61 meV, and so the Huang–Rhys factor is 22. That makes the band 0.68 eV wide at half its height in the cold, and 0.75 eV at 300 K. The two states' parabolas cross 0.59 eV up, which is the classical barrier to capture without light. Any error in HSE06's gap passes into these energies. Stiff modes rule the phonons' mean energy, so the Huang–Rhys factor is a lower bound. In our one test, HSE06 put the emission of C in GaN 0.6 eV too low.", "The levels on the other site are only for information, and are from r²SCAN's energies in the first supercell, counted from HSE06's valence-band top. On O1 it costs 0.10 eV more in mid-gap, and has (+3/0) at 1.91 eV; (0/−1) at 2.04 eV.", "No charge more positive than +3 was calculated, though it may reach one, so a level may be missing. Only the nearest neighbours are listed, so longer bonds may be left out. An element's sites are numbered in the order in which the structure lists them.", "The charge 0 is stable by only 0.01 eV, which is within this method's error, so it may not be stable at all. In such a compound of Nb, HSE06's gap may be too wide as well as too narrow, and the levels' depths err with it."]}, "run_times": {"this_property": ["Our DFT code, r²SCAN single point (12 atoms, 72 k-points): 7 s on 4 vCPUs (AMD EPYC).", "Our DFT code, HSE06 single point with band energies (12 atoms, 40 k-points, bands at 12 k-points): 70 s on 16 vCPUs (AMD EPYC).", "Our DFT code, r²SCAN single point with band energies (12 atoms, 144 k-points, bands at 4 k-points): 11 s on 4 vCPUs (AMD EPYC).", "Our DFT code, r²SCAN DFPT Γ-point phonons, permittivity and Born charges with their ground state (12 atoms, 72 k-points, further k-points of its own for the field's response): 17 s on 16 vCPUs (AMD EPYC).", "pydefect, finite-size charge corrections, 90 runs: 2 to 4 s each on 4 vCPUs, summing to 3.4 min.", "Its runs, timed or not, include those on the perfect crystal, and the semilocal search for the defect's structures."]}}